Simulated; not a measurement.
{"title": "Diffusion of La through IrO₂, by Ir vacancies", "series": ["Guests in IrO₂, on the Ir site", "La in conducting borides, oxides and phosphides, on a metal's site"], "method": "Plane-wave PAW DFT in our DFT code, in a neutral periodic cell of the ideal crystal, of fixed size, at 0 K, with no zero-point energy or spin–orbit coupling. The learned potential PET-MAD-S 1.6 proposed starting structures, and gives none of the values. r²SCAN relaxed them with quicker settings: a 2×2×2 k-mesh, a smearing of 0.2 eV, coarser grids, larger cores for a host's late metals, and plane waves that fade out around 390 eV. r²SCAN's energies are single points at those structures, on a 5×5×5 mesh (interpolated from a coarser one) with that cutoff at 570 eV and a search for lower electronic and magnetic states, and are extrapolated from a smearing of 0.1 eV to none. PBEsol, RPBE and optB86b-vdW gave single points on the coarse mesh, with spin only where r²SCAN has moments and with those structures stretched to each one's own lattice, and take r²SCAN's correction for the mesh.", "search": "The potential found 21 forms and tried 135 paths between them. r²SCAN then made 21 relaxations, screened the saddles that could matter by single points, and made 12 climbing-image elastic bands, from bent starts. No saddle's vibrations were calculated. The search allows one vacancy, within 5.7 Å of the guest, and at most one host atom on a wrong site, so it leaves out clusters of vacancies. This is diffusion through the perfect lattice, while in a real film grain boundaries are often much faster.", "definitions": "The migration barrier is the highest saddle of the lowest path found on which the guest can travel without end, over the defect's lowest form. The pair has to travel as a whole, so the vacancy must also get round the guest, or leave it and come back. A binding energy is positive where the two attract. The activation energies are the highest saddle over the lone guest on its site, with and without the cost of making the vacancy, and hold at low temperature while few guests are paired. But where a vacancy costs less than the binding energy, most guests on these sites are paired in equilibrium, so the one with equilibrium vacancies counts from the pair, and equals the migration barrier. Clusters aren't allowed for. A guest that prefers another sort of site has to pay that difference too. A removed host atom goes to a reservoir at either of two limits. Each is where the host meets that pure element (face-centred cubic Ir; O₂ gas) or, if that comes first, where the other element's vacancies cost nothing. Each method has its own limits, which are named as in r²SCAN. These are outer bounds, which ignore antisites, the host's other compounds and any that the guest would form. A relaxation volume is by how much the defect would swell the crystal at a fixed shape (which the bulk modulus also assumes), and directions are on the conventional cell's three axes.", "known_errors": "Against measurements, the main method's activation energies with equilibrium vacancies, taken at a pure element's chemical potential or midway between the two and not at these records' narrower limits, were 51% off on average (2.25 eV, and at worst 101% too high, for Mo in MoSi₂) for 10 cases in TiC, ZrC, NbC, NiAl, MoSi₂, TiSi₂, CoSi₂ and TiN, and 9 were too high. That misses our mark for the values. The other functionals erred alike. The cell's size and the search's limits explain a part. The rest, which wasn't tested, is probably that real samples are off stoichiometry, and diffuse by clusters of defects or along boundaries. So diffusion in a real film may be many decades faster. The barrier wasn't checked apart from the other terms. In tests, a final mesh 1.6 times as dense moved 9 barriers by 0.01 eV on average (0.4% of their size, and 0.03 eV at most), and 21 vacancies' formation energies by 0.03 eV on average (1.4% of their size, and 0.13 eV at most). Cells of twice the size moved 14 barriers by 0.09 eV on average (3.0% of their size, and 0.39 eV at most), and 12 vacancies' formation energies by 0.07 eV on average (2.3% of their size, and 0.29 eV at most). VASP in our DFT code's place moved 7 barriers by 0.01 eV on average (0.3% of their size, and 0.02 eV at most), and 4 vacancies' formation energies by 0.01 eV on average (0.3% of their size, and 0.02 eV at most). The search can miss a lower path or form. Of 53 routes that a test searched again, twice as hard and with other potentials, 4 ended with a saddle or a resting form over 0.1 eV lower, and 2 with one that much higher, by up to 23% of the barrier. Binding energies are less sure in proportion. The denser mesh moved 7 of them by 0.03 eV on average (9% of their size, and 0.06 eV at most), and the larger cells moved 10 by 0.04 eV (10%, and 0.14 eV at most).", "doubts": ["Some of these results are doubtful; see the notes after them."], "host": {"name": "IrO₂", "structure": "rutile", "space_group": "P4_2/mnm (136)", "r²SCAN lattice constants, Å": [4.488, 4.488, 3.161], "r²SCAN bulk modulus, GPa": 305, "supercell": "144 sites, at least 12.69 Å from their images", "formation energy, eV per atom": {"r²SCAN": -0.95, "PBEsol": -0.88, "RPBE": -0.61, "optB86b-vdW": -0.95}, "r²SCAN mean Bader charges, e": {"Ir": 1.86, "O": -0.93}, "r²SCAN chemical potentials, in eV from the pure elements'": {"Ir-rich": {"Ir": 0.0, "O": -1.43}, "O-rich": {"Ir": -2.86, "O": 0.0}}}, "values": {"migration barrier, eV": {"r²SCAN": 4.81, "PBEsol": 4.7, "RPBE": 4.2, "optB86b-vdW": 4.54}, "vacancy's formation energy, eV": {"against pure Ir": {"r²SCAN": 3.88, "PBEsol": 2.99, "RPBE": 2.2, "optB86b-vdW": 3.08}, "Ir-rich": {"r²SCAN": 3.88, "PBEsol": 2.99, "RPBE": 2.2, "optB86b-vdW": 3.08}, "O-rich": {"r²SCAN": 1.02, "PBEsol": 0.34, "RPBE": 0.38, "optB86b-vdW": 0.24}}, "activation energy with equilibrium vacancies, eV": {"Ir-rich": {"r²SCAN": 7.39, "PBEsol": 6.46, "RPBE": 5.51, "optB86b-vdW": 6.41}, "O-rich": {"r²SCAN": 4.81, "PBEsol": 4.7, "RPBE": 4.2, "optB86b-vdW": 4.54}}, "binding energy of the lowest pair, eV": {"r²SCAN": 1.3, "PBEsol": 1.22, "RPBE": 0.89, "optB86b-vdW": 1.21}, "activation energy at a fixed concentration of vacancies, eV": {"r²SCAN": 3.51, "PBEsol": 3.47, "RPBE": 3.31, "optB86b-vdW": 3.33}, "r²SCAN binding energy of a pair 5.49 Å apart, partly with the quicker settings, eV": 0.18, "the path's highest hop that moves the guest": {"in which": "the guest moves 2.35 Å and an atom of O moves 1.26 Å", "its top over the lowest pair, eV": {"r²SCAN": 2.43, "PBEsol": 2.39, "RPBE": 2.17, "optB86b-vdW": 2.35}}, "directions": "That barrier is for travel along [0 0 1] or any equivalent. A vacancy that goes further than 5.7 Å from the guest wasn't tried, and might open more directions at that barrier.", "migration barrier in all three dimensions (an upper bound), eV": {"r²SCAN": 5.01, "PBEsol": 4.86, "RPBE": 4.24, "optB86b-vdW": 4.72}, "agreement": "r²SCAN, PBEsol, RPBE and optB86b-vdW put the migration barrier from 4.20 to 4.81 eV, a spread of 13% of r²SCAN's value."}, "rates": {"about": "Each is log₁₀ of a rate in s⁻¹, as ν exp(−E/kT) with that functional's energy. ν is 5.7 THz, the frequency in a sine-shaped well of the limiting hop's r²SCAN height, length and mass. That leaves out the entropy and the number of equivalent hops, which can add two or more decades, and an error of 0.1 eV is 0.75 decades at 400 °C.", "one pair's passages over the highest saddle": {"100 °C": {"r²SCAN": -52.2, "PBEsol": -50.7, "RPBE": -44.0, "optB86b-vdW": -48.5}, "400 °C": {"r²SCAN": -23.2, "PBEsol": -22.4, "RPBE": -18.7, "optB86b-vdW": -21.2}, "800 °C": {"r²SCAN": -9.8, "PBEsol": -9.3, "RPBE": -7.0, "optB86b-vdW": -8.5}}}, "the lowest form, in r²SCAN": {"form": "The guest lies off the sites, 0.76 Å from the nearest. Empty or shared sites: Ir (0.8 Å from the guest), O (1.4 Å from the guest), Ir (2.8 Å from the guest). An atom of O (2.2 Å from the guest) lies off the sites, 1.84 Å from an atom of Ir.", "guest's nearest atoms' distances, Å": {"O": [2.18, 2.23, 2.27, 2.27, 2.44, 2.69, 2.69, 2.69]}, "guest's Bader charge, e": 2.18, "guest's Bader volume, Å³": 16.1, "guest's moment, μB": 0.03, "relaxation volume, Å³": 8.2, "atoms around the guest (x y z from it, Å)": "O -0.59 0.59 2.02; O -0.47 0.46 -2.13; O 2.07 0.88 -0.24; O -0.88 -2.08 -0.24; O 1.36 -1.36 1.50; O -0.81 2.54 -0.34; O -2.55 0.81 -0.34; O 1.36 -1.36 -1.89; Ir 0.50 -0.50 3.03; Ir -1.80 1.80 -1.86"}, "the highest saddle, in r²SCAN": {"on a hop in which": "an atom of Ir moves 1.93 Å", "that atom's nearest atoms' distances, Å": {"O": [1.81, 1.89, 1.93, 2.23]}, "guest's nearest atoms' distances, Å": {"O": [2.24, 2.24, 2.25, 2.29, 2.46, 2.52, 2.52, 2.54]}, "guest's Bader charge, e": 2.2, "guest's Bader volume, Å³": 15.6, "guest's moment, μB": 0.01, "relaxation volume, Å³": 12.0, "atoms around the guest (x y z from it, Å)": "O -0.54 0.56 2.10; O -0.59 0.52 -2.09; O 2.07 0.87 -0.01; O -0.93 -2.09 -0.01; O -2.42 0.40 0.19; O 1.30 -1.34 -1.69; O 1.31 -1.35 1.67; O -0.78 2.42 -0.08; Ir 0.46 -0.50 3.20; Ir 0.44 -0.50 -3.21; Ir -2.67 2.13 -0.28"}, "path": {"about": "Energies here are r²SCAN's with the quicker settings, over form A, which is the lowest with the final ones. These hops can be repeated without end, and each round advances the guest by 3.16 Å along [0 0 1] on average.", "forms": {"A": {"energy, eV": 0.0, "form": "The guest lies off the sites, 0.76 Å from the nearest. Empty or shared sites: Ir (0.8 Å from the guest), O (1.4 Å from the guest), Ir (2.8 Å from the guest). An atom of O (2.2 Å from the guest) lies off the sites, 1.84 Å from an atom of Ir."}, "B": {"energy, eV": 4.71, "form": "The guest lies off the sites, 0.73 Å from the nearest. Empty or shared sites: Ir (0.7 Å from the guest), Ir (2.9 Å from the guest), Ir (2.9 Å from the guest). An atom of Ir (3.5 Å from the guest) lies off the sites, 1.82 Å from an atom of O."}, "C": {"energy, eV": 1.07, "form": "The guest is on a site of Ir, 0.38 Å from its centre. Empty site: Ir (5.5 Å from the guest)."}, "D": {"energy, eV": 3.73, "form": "The guest is on a site of Ir, 0.54 Å from its centre. Empty or shared sites: Ir (3.0 Å from the guest), Ir (5.8 Å from the guest). An atom of Ir (3.6 Å from the guest) lies off the sites, 1.84 Å from an atom of O."}, "E": {"energy, eV": 4.4, "form": "The guest is on a site of Ir, 0.51 Å from its centre. Empty or shared sites: O (1.5 Å from the guest), Ir (2.8 Å from the guest), Ir (5.2 Å from the guest). An atom of O (2.2 Å from the guest) lies off the sites, 1.9 Å from an atom of Ir. An atom of Ir (3.8 Å from the guest) lies off the sites, 1.81 Å from an atom of O."}, "F": {"energy, eV": 1.23, "form": "The guest is on a site of Ir, 0.5 Å from its centre. Empty site: Ir (2.8 Å from the guest)."}}, "hops": [{"from": "A", "to": "B", "in which": "an atom of Ir moves 1.93 Å", "top, eV": 4.9}, {"from": "B", "to": "A", "in which": "an atom of Ir moves 1.93 Å", "top, eV": 4.9}, {"from": "A", "to": "C", "in which": "an atom of Ir moves 2.97 Å", "top, eV": 4.31}, {"from": "C", "to": "D", "in which": "an atom of Ir moves 1.3 Å", "top, eV": 4.4}, {"from": "D", "to": "E", "in which": "an atom of Ir moves 1.24 Å", "top, eV": 4.62}, {"from": "E", "to": "F", "in which": "an atom of Ir moves 2.16 Å", "top, eV": 4.68}, {"from": "F", "to": "F", "in which": "the guest moves 2.35 Å and an atom of O moves 1.26 Å", "top, eV": 2.4}, {"from": "F", "to": "E", "in which": "an atom of Ir moves 2.16 Å", "top, eV": 4.68}, {"from": "E", "to": "D", "in which": "an atom of Ir moves 1.24 Å", "top, eV": 4.62}, {"from": "D", "to": "C", "in which": "an atom of Ir moves 1.3 Å", "top, eV": 4.4}, {"from": "C", "to": "A", "in which": "an atom of Ir moves 2.97 Å", "top, eV": 4.31}]}, "notes_on_the_results": {"doubts": ["The final run for the highest saddle fell 0.14 eV into another electronic or magnetic state, and the atoms weren't relaxed again.", "The final run for another saddle fell 0.09 eV into another electronic or magnetic state, and the atoms weren't relaxed again.", "The host's atoms are arranged otherwise in the lowest pair than round the lone vacancy. The other methods take r²SCAN's choice for each, which may itself make their binding energies differ."]}, "run_times": ["r²SCAN relaxation of the perfect supercell, in our DFT code (144 atoms): 59 s on 16 vCPUs (AMD EPYC).", "r²SCAN single points at the full cutoff, on the fine mesh with a search for lower electronic states, and on the coarse mesh, in our DFT code, 2 runs (143 to 144 atoms): 539 to 2,387 s each on 32 vCPUs (AMD EPYC).", "single points in PBEsol, RPBE, optB86b-vdW, in our DFT code, 2 runs (143 to 144 atoms): 159 to 240 s each on 8 vCPUs (AMD EPYC).", "relaxations of a reference crystal or molecule in each functional, in our DFT code, 8 runs (1 to 6 atoms): 8 to 107 s each on 8 vCPUs (AMD EPYC, Intel Xeon).", "a search for forms and paths with the learned potential PET-MAD-S 1.6, which only proposes structures (143 atoms): 3,718 s on 8 vCPUs (Intel Xeon).", "a stretch of the search for the lowest path, which is many r²SCAN relaxations and elastic bands, in our DFT code (143 atoms): 462 s on one H100.", "r²SCAN single points at the full cutoff, on the fine mesh with a search for lower electronic states, and on the coarse mesh, in our DFT code, 8 runs (143 to 144 atoms): 52 to 222 s each on one H100.", "single points in PBEsol, RPBE, optB86b-vdW, in our DFT code, 2 runs (143 to 144 atoms): 14 to 346 s each on one H100.", "a search for single sites' forms with the learned potential PET-MAD-S 1.6, which only proposes structures, 2 runs (143 to 144 atoms): 277 to 1,328 s each on 4 vCPUs (AMD EPYC).", "r²SCAN relaxations of one site, in our DFT code, 2 runs (143 to 144 atoms): 71 to 258 s each on 8 vCPUs (AMD EPYC, AMD EPYC 9755)."]}